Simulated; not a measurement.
{"formula": "RbAgCmTe3", "space_group": "Cmcm", "property": "relaxed structure and formation energy", "method": {"name": "r²SCAN+rVV10", "program": "dft", "known_error": "On compounds of Pa to Cm in our tests, with or without rVV10, it missed over 50 measured formation enthalpies by 0.07 to 0.08 eV per atom and 147 volumes by 2.2% on average."}, "notes": ["DFT took every step of the relaxation. No distortion of lower symmetry was looked for, except any that an order of spins or orbitals brings, so the crystal may be unstable against one.", "The values with spin–orbit coupling rest on a further run, with no atom moved and the spins started along c. All the others leave it out. With Pa to Cm we haven't tested the coupling's effect on the formation energy against measurement, and it can differ much between functionals and between programs.", "The hull is built from a list of measured and predicted phases of these elements, in the same method. Most of those were relaxed by a learned potential and then loosely by DFT, which in a few left the potential's cell as it was.", "In our tests the cohesive energies of 22 transition metals missed by 0.4 eV per atom on average, and a compound carries its elements' errors in proportion.", "In our tests the cohesive energies of Th to Cm missed by up to 1 eV per atom.", "The density takes Cm's mass number as 247.", "The states at the Fermi level are averaged over about 0.1 eV.", "A label such as Te1 counts that element's sites, in the structure's order.", "Our list of phases has no other structure of this formula, so none was compared.", "Nearly all the compounds of Cm from which the hull is built are copies of like elements' compounds, so a missing competing phase is likelier than usual.", "Curium has no stable isotope, so this crystal is radioactive."], "caution": "Some of these results are doubtful; see the notes after them.", "values": {"formation_energy_eV_per_atom": -1.022, "energy_above_hull_meV_per_atom": 58, "cohesive_energy_eV_per_atom": 3.63, "band_gap_eV": 0.0, "states_at_fermi_level_per_eV_per_atom": 0.55, "unenhanced_sommerfeld_coefficient_mJ_per_K2_per_mol_of_atoms": 1.29, "density_g_per_cm3": 6.74, "volume_Å3_per_atom": 33.79, "magnetic_order": "antiferromagnetic", "kind_of_order_is_decided_in_this_method": false, "net_moment_μB_per_formula_unit": 0.0, "formation_energy_with_spin_orbit_eV_per_atom": -1.027, "band_gap_with_spin_orbit_eV": 0.0, "states_at_fermi_level_with_spin_orbit_per_eV_per_atom": 0.48, "dimensions_of_bonding": 3, "is_polar": false, "nearest_neighbours_Å": {"Ag–Te": 2.77, "Cm–Te": 3.1, "Rb–Te": 3.63}, "neighbours": {"Rb": "8 Te (2 at 3.63, 4 at 3.71 and 2 at 3.91 Å)", "Ag": "4 Te (2 at 2.77 and 2 at 2.80 Å) [AgTe₄ tetrahedron, angles 104 to 117°]", "Cm": "6 Te (2 at 3.10 and 4 at 3.11 Å) [CmTe₆ octahedron, angles 87 to 93°]", "Te1": "2 Ag at 2.80 Å (104° apart), 2 Cm at 3.10 Å and 2 Rb at 3.63 Å", "Te2": "1 Ag at 2.77 Å, 2 Cm at 3.11 Å and 3 Rb (2 at 3.71 and 1 at 3.91 Å)"}, "shortest_distances_of_other_pairs_Å": {"Ag–Cm": 3.72, "Rb–Ag": 3.94}, "lowest_mixture_of_other_formulas": [{"formula": "RbCmTe2", "space_group": "R-3m", "share_of_atoms": 0.444, "formation_energy_eV_per_atom": -1.568, "structure_is_by_analogy": true}, {"formula": "RbAg3Te2", "space_group": "C2/m", "share_of_atoms": 0.333, "formation_energy_eV_per_atom": -0.451, "structure_is_from": "the Materials Project"}, {"formula": "CmTe3", "space_group": "Cmcm", "share_of_atoms": 0.222, "formation_energy_eV_per_atom": -1.043, "structure_is_by_analogy": true}], "energy_above_that_mixture_meV_per_atom": 58}, "structure": {"cell": {"a": 4.406, "b": 15.754, "c": 11.682}, "sites": [["Rb", "4c", 0, 0.2509, 0.25], ["Ag", "4c", 0, 0.5439, 0.25], ["Cm", "4a", 0, 0, 0], ["Te", "4c", 0, 0.9343, 0.25], ["Te", "8f", 0, 0.3649, 0.5475]], "relaxed_in": "r²SCAN+rVV10", "before_relaxation": {"source": "a guess, made by putting other elements into a known structure and scaling its cell", "space_group": "Cmcm", "cell": {"a": 4.457, "b": 16.702, "c": 11.504}, "sites": [["Rb", "4c", 0, 0.2456, 0.25], ["Ag", "4c", 0, 0.5366, 0.25], ["Cm", "4a", 0, 0, 0], ["Te", "4c", 0, 0.9309, 0.25], ["Te", "8f", 0, 0.3735, 0.5462]]}}, "notes_on_the_results": {"notes": ["Through its 4 Te, Ag shares edges with 4 Cm, and corners with 2 Ag (Ag–Te–Ag 104°). Through its 6 Te, Cm shares edges with 4 Ag and 2 Cm, and corners with 2 Cm (Cm–Te–Cm 141°). That count leaves out Rb.", "The formation energy is relative to bcc Rb, fcc Ag, antiferromagnetic distorted double hcp Cm and trigonal Te.", "The magnetic order is undecided, since the lowest states are too close to rank with confidence.", "r²SCAN+rVV10 can choose the wrong magnetic order in a metal."]}, "run_times": {"relaxation_and_ground_state": ["r²SCAN+rVV10 single point (12 atoms, 24 k-points, spin-polarised): 2.6 min on 4 vCPUs (Intel Xeon).", "r²SCAN+rVV10 single point, 15 runs (spin-polarised): from 36 s (12 atoms, 96 k-points, light settings) to 9.2 min (24 atoms, 192 k-points) on 16 vCPUs (Intel Xeon), summing to 36 min.", "r²SCAN+rVV10 single point (48 atoms, 96 k-points, spin-polarised): 6.1 min on 32 vCPUs (Intel Xeon).", "r²SCAN+rVV10 relaxation, 3 runs (spin-polarised): from 7.6 min (12 atoms, 120 k-points, 12 steps) to 37 min (24 atoms, 192 k-points, 7 steps) on 16 vCPUs (Intel Xeon), summing to 57 min.", "r²SCAN+rVV10 single point with band energies (24 atoms, 192 k-points, bands at 74 k-points, spin-polarised): 7.7 min on 16 vCPUs (Intel Xeon).", "r²SCAN+rVV10 single point with density of states (24 atoms, 24 k-points, 192-point k-mesh for the density of states, spin-polarised): 3.2 min on 16 vCPUs (Intel Xeon).", "r²SCAN+rVV10+SOC single point with density of states (24 atoms, 24 k-points, 192-point k-mesh for the density of states): 52 min on 16 vCPUs (Intel Xeon).", "Together these used 45 vCPU-hours."]}}